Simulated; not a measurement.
{"formula": "AuGe2S2", "space_group": "C2/m", "property": "optical response and colour of a metal", "method": {"name": "r²SCAN+rVV10", "program": "dft", "known_error": "In our tests on 21 metals, its reflectance near 633 nm missed the measured one by 4 percentage points in the median, but by 19 to 28 in copper, TiN and AuAl₂, and in an earlier test by 38 in VN."}, "notes": ["The spectrum is that of independent particles, without local fields or spin–orbit coupling. The free electrons' damping isn't calculated, but taken as 0.1 eV. The transitions between bands are smeared by 0.1 eV, and their lifetimes, which would smooth peaks and dips, are left out.", "A reflectance is a flat surface's at normal incidence, and the colour is that of its mirror reflection in daylight. They and ε are means over polarisations. The film is free-standing and has that mean ε, and the sunlight is AM1.5G. The sphere is far smaller than the wavelength, and a value for a range is a mean over photon energy.", "r²SCAN+rVV10 puts the filled d bands of Au too high, so any transitions from them begin too low, in a true metal by some tenths of an eV. Local fields would change ε most for light polarised perpendicular to its layers.", "The lowest plasmon is taken as the first energy at which ε₁ rises through zero with an ε₂ under 2, or under 5 if that zero is sharp. The strongest peak of energy loss can lie far higher. Over 8 eV ε₁ often grazes zero, so the plasmon can be many eV wide, and another zero could have counted. Its energy hasn't been tested against measurement."], "values": {"unscreened_plasma_energy_of_free_electrons_eV": 2.39, "least_unscreened_plasma_energy_over_polarisations_eV": 0.84, "polarisation_of_plasmon_and_onset": "in the direction in which the crystal conducts best", "lowest_plasmon_eV": 18.23, "interband_onset_eV": null, "reflectance_percent": {"450 nm": 37, "550 nm": 37, "633 nm": 37, "650 nm": 37}, "permittivity_at_633_nm": {"ε1": 11, "ε2": 9.9}, "interband_ε2": {"0.5 eV": 9.4, "0.75 eV": 11, "1 eV": 8.4, "1.25 eV": 5.0, "1.5 eV": 6.7, "2 eV": 9.8, "3 eV": 9.9, "5 eV": 8.7}, "colour_CIELAB": {"L*": 67, "a*": -1, "b*": 0, "C*": 1}, "sunlight_absorbed_by_an_opaque_piece_percent": 62, "daylight_through_a_10_nm_film_percent": 37, "width_of_hyperbolic_range_eV": 0.24, "absorption_of_a_small_sphere_in_water_um2_per_um3": {"400 to 700 nm": 11, "700 to 1350 nm": 5.7}, "mean_interband_ε2_from_800_to_2500_nm": 8.2}, "structure": {"cell": {"a": 21.173, "b": 3.397, "c": 5.98, "beta": 102.07}, "sites": [["Au", "4i", 0.2251, 0, 0.3044], ["Ge", "4i", 0.1172, 0, 0.4096], ["Ge", "4i", 0.3133, 0, 0.0701], ["S", "4i", 0.1097, 0, 0.7981], ["S", "4i", 0.4491, 0, 0.7237]], "relaxed_in": "r²SCAN+rVV10", "starting_structure": "a calculated one from the Alexandria database"}, "ground_state": {"method": "r²SCAN+rVV10", "program": "dft", "energy_above_hull_meV_per_atom": 54, "magnetic_order": "none"}, "notes_on_the_results": {"notes": ["The free electrons' plasma energy is 2.39 eV (3.4 along b, 2.1 along c and 0.8 perpendicular to the bc plane). The plasmon is given for light polarised in the direction in which the crystal conducts best. That polarisation's ε₁ first rises through zero at 1.24 eV, but with an ε₂ of 6.3 that is too damped to count as a plasmon. The lowest zero that is sharp, or has little loss, is the plasmon at 18.23 eV.", "Up to 8 eV, the mean ε₂ of the transitions between bands has local peaks of 11 at 0.8 eV, 11 at 3.4 eV and 10 at 4.4 eV. For light polarised in the direction in which the crystal conducts best, the ε₂ of the transitions between bands is already over 1 at 0.3 eV, the lowest energy that is looked at, so no onset is given. A clear window, in which it stays under 1 just above the plasmon, is looked for only where the plasmon lies under 5 eV.", "At 633 nm, by axis, ε is 4.3 + 7.1i along b, 11 + 10i at 17° from c and 16 + 12i at 29° from a. Depending on the polarisation, the reflectance runs from 30 to 44%, a contrast of 14 points.", "Between 0.5 and 5 eV, a small sphere of it in water absorbs with its most prominent peak at 1.20 eV, where its cross-section for each volume is 7.6 μm² per μm³ and ε is −1.4 + 7.0i for the polarisation that absorbs most. By 5 eV that cross-section has risen further, to 44. The sphere's plasmon needs ε₁ near −3.5 and a small ε₂.", "From 0.3 eV, the lowest energy that is looked at, to 0.54 eV the crystal is hyperbolic: ε₁ is negative for one polarisation and positive for another, and in both larger in size than ε₂. The loss matters least at 0.39 eV, where ε is −53 + 24i along b and 12 + 5.4i nearly perpendicular to the bc plane. Its upper end is set by the negative ε₁, and just beyond it ε is −16 + 17i along b."]}, "run_times": {"this_property": ["r²SCAN+rVV10 single point with independent-particle optics (10 atoms, 360 k-points, 61 empty bands): 31 min on 16 vCPUs (AMD EPYC)."]}}